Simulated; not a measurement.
{"formula": "Y3Al5O12", "space_group": "Ia-3d", "property": "the optical frequencies, with the atoms that move in each", "method": {"name": "lattice dynamics at Γ, starting from the crystal as relaxed in vdW-DF3-opt2", "program": "VASP 6.6.1", "run_in": "vdW-DF3-opt2", "as_run": ["VASP calculated the vibrations at Γ from displacements in vdW-DF3-opt2, for the relaxed crystal."], "in_general": "The harmonic frequencies at the zone centre of the primitive cell are calculated in the ground state's own method and magnetic order, for a metal or an insulator. They leave out the longitudinal shift, anharmonicity and the rest of the zone, so they can't show that a crystal is stable. Against 15 or more crystals' measurements, r²SCAN's and HSE06's highest frequency was typically 2 or 3% off, more if soft. Our DFT code gives the force constants, or VASP the forces on displaced atoms, from which our own scripts take them. The scripts impose the crystal's symmetry and the acoustic sum rule, and find the modes."}, "notes": ["VASP calculated the vibrations at Γ from displacements in vdW-DF3-opt2, for the relaxed crystal."], "structure": {"cell": {"a": 12.036}, "sites": [["Y", "24c", 0.125, 0, 0.25], ["Al", "16a", 0, 0, 0], ["Al", "24d", 0.375, 0, 0.25], ["O", "96h", 0.0304, 0.0512, 0.6489]], "relaxed_in": "vdW-DF3-opt2", "starting_structure": "a measured one from the Crystallography Open Database"}, "values": {"lowest_optical_vibration_at_Γ_in_cm⁻¹": 118, "highest_vibration_at_Γ_without_the_longitudinal_shift_in_cm⁻¹": 848}, "notes_on_the_results": {"notes": ["Optical vibrations at Γ in cm⁻¹, each with the element that has the largest share of its kinetic energy: 118 (×3, 82% Y), 130 (×3, 87% Y), 138 (×3, 94% Y), 140 (×3, 92% Y), 145 (×3, 91% Y), 157 (×2, 68% Y), 158 (×3, 61% Y), 164 (50% Y), 171 (×3, 36% Al), 171 (76% Y), 182 (×3, 70% Y), 211 (×3, 74% Y), 212 (×2, 62% Y), 213 (×3, 38% Al), 214 (×3, 46% Y), 217 (×3, 45% Al), 234 (×3, 49% O), 251 (×2, 39% Al), 253 (×3, 62% O), 255 (×3, 42% Y), 256 (60% O), 270 (×3, 65% Al), 275 (×3, 49% O), 283 (×3, 61% O), 285 (×3, 80% O), 295 (×3, 92% O), 300 (×3, 74% O), 306 (×2, 100% O), 310 (56% O), 318 (×3, 46% Al), 321 (86% O), 322 (×3, 55% O), 328 (×2, 55% Al), 330 (×2, 74% O), 346 (×3, 67% O), 354 (×3, 84% O), 356 (×2, 88% O), 359 (×3, 54% O), 359 (100% O), 360 (×3, 69% O), 368 (×3, 76% O), 372 (×3, 93% O), 374 (×3, 80% O), 376 (87% O), 380 (×3, 58% O), 387 (×2, 83% O), 390 (54% Al), 396 (×3, 94% O), 401 (×3, 81% O), 414 (62% O), 424 (×3, 54% O), 426 (×3, 70% O), 426 (×3, 66% O), 427 (×2, 51% Al), 431 (×2, 69% O), 431 (69% O), 435 (×3, 92% O), 443 (×3, 65% Al), 455 (×3, 92% O), 457 (×3, 63% O), 460 (82% Al), 463 (×3, 66% Al), 496 (×3, 90% O), 499 (69% O), 502 (×3, 56% Al), 505 (×2, 89% O), 510 (×2, 81% O), 515 (×2, 82% O), 520 (×3, 92% O), 526 (×3, 96% O), 539 (100% O), 549 (×3, 60% O), 552 (×3, 70% O), 564 (×3, 72% O), 577 (×3, 83% O), 592 (×2, 75% O), 632 (71% O), 673 (×3, 66% O), 685 (×3, 65% O), 685 (×3, 66% O), 689 (×3, 73% O), 696 (×2, 100% O), 711 (×3, 92% O), 712 (×3, 60% O), 714 (×3, 66% O), 736 (×3, 70% O), 737 (×2, 82% O), 742 (98% O), 746 (×2, 61% O), 747 (×2, 54% O), 764 (100% O), 767 (×3, 82% O), 776 (×3, 78% O), 776 (×3, 65% O), 829 (68% O), 840 (×3, 67% O), 848 (59% O). In a polar crystal these are the transverse frequencies.", "Each element's frequency in cm⁻¹, if one of its atoms moved in every primitive cell, all in step, with the other atoms held, as a root mean square over sites and directions: Y 213, Al 481 and O 505. The root mean square of all the frequencies at Γ, with the three acoustic ones as zero, is 466 cm⁻¹."]}, "run_times": {"this_calculation": ["VASP, vdW-DF3-opt2 forces in one displaced cell for Γ phonons, 16 runs (80 atoms, 3×3×3 k-mesh): 32 min to 1.9 h each on 16 vCPUs, summing to 17 h."]}}